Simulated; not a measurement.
{"title": "Solution and diffusion of H in amorphous TiSi", "host": "amorphous TiSi", "guest": "H", "method": "Plane-wave PAW DFT in VASP 6.6.1, as means over periodic cells of 100 to 120 atoms that learned potentials quenched. The learned potential PET-MAD-S 1.6 mapped the guest's sites and hops. r²SCAN chose among them, and relaxed the lowest site and the highest saddle. PBEsol and RPBE are single points on those structures, scaled to their own volumes of the host, and may themselves prefer others. The searches, relaxations and vibrations used 400 eV, the k-point (¼, ¼, ¼), Gaussian smearing of 0.15 eV and, for most elements, cheaper PAW files. The final single points used 500 eV, a shifted 2×2×2 mesh and smearing of 0.1 eV, extrapolated to none, with the files H_GW, Si, Ti_sv. Atoms were moved without spin. r²SCAN's final run was repeated from starting moments for the glass alone, and for another structure if that or a rough test of its own gained over 0.01 eV. The lower counts, and the other methods have no spin. r²SCAN favours moments, so a few μB in a cell needn't mean that the real glass is magnetic. The potential's own forces on the glass alone were subtracted from it, and we added weak springs against the glass's rearrangements, which it puts too low. Sites and tops were ranked by DFT's single points, less the potential's estimate of their further relaxation, and it also chose the steps of DFT's relaxations. The highest saddle was converged on DFT's forces, has a negative curvature along its mode, and was relaxed to both sides. The energies of the other sites and tops are r²SCAN's single points at structures that the potential relaxed, and so are too high, and can lie over the converged saddle. The chain's neighbours and jumps are all the potential's, and its sample of places is spread evenly over the potential's ranking.", "lab_check": "This sort of case hasn't been checked against measurements. For H in metallic glasses, the same calculation mostly gave barriers that were too high, by 30 to 80%, and too low a D.", "known_errors": "Six cells with H, O or F were repeated in r²SCAN in four ways: on a 3×3×3 mesh, at 600 eV with more exact PAW files, relaxed on the final settings, and in a second program (our DFT code). The activation energy of diffusion moved by at most 0.08 eV or 6%, and the solution energy by at most 0.03 eV or 14% for H, and 0.11 eV or 3% for O and F. The search can err by more. A harder map, from another seed, changed neither energy in three cells with H. In six with O or F it left the solution energy alone, and changed the activation energy by −7 to +3%, or once by −13% through a fall of the glass's own. In three with Cl it moved the solution energy by −0.9 to +0.2 eV (up to 70%), and the activation energy by −8 to +39%. Relaxing four more sites in DFT gave a lower total energy in 2 of 12 cells with O or F, by 8 and 24% of the activation energy, perhaps through falls of the glass's own. No other guest had these tests. They came before a further search, with the guest in each host atom's place, which a cell names if it had it. Between the cells of one glass, the activation energy of diffusion has a standard deviation of about 15%. The solution energy's is 0.06 eV for H in alloys and 0.2 eV in nitrides and carbides (of a typical 0.4 eV), 0.2 to 0.3 eV for N, O and F (about 10%), 0.3 to 0.4 eV for B, C and Cl (35 to 50%), and 0.2, 0.45 and 0.7 eV for He, S and Ar (about 20%). Br's is 0.7 eV, as large as its typical value. A smaller difference between two hosts may be chance.", "the_host": {"cells": "3 periodic cells with no surface, chosen from four or five for a low energy and no strong Bragg peak, though so small a cell can be partly ordered or demixed. Learned potentials quenched them from the melt (NEP89, under 1 GPa, at about 2, 10 and 30 K/ps). The learned PET-MAD-S 1.6 annealed each briefly and kept whichever of 450 or more local disturbances, swaps of unlike atoms among them, lowered it, and r²SCAN relaxed it to about zero stress, in our DFT code, which also gave its density and modulus. Such a glass can still settle further, and a deposited film can be more porous, less pure or crystalline.", "atoms_in_a_cell": {"Si": 54, "Ti": 54}, "density_g_cm3": 4.21, "rough_bulk_modulus_GPa": 140.0}, "definitions": "The guest is one added, neutral atom in a cell of fixed size. No atom is taken out, so a slow reaction with the film could end lower. Its solution energy is that of the lowest site found, over the glass and one atom's share of H₂ gas, in the same method. The activation energy of permeation is that of the highest saddle on the lowest chain of hops found that repeats without end, in whichever direction is easiest, from the same zero, and can be negative. That of diffusion is the difference of the two. Both are for a dilute guest that has found the lowest site, with no pores, surfaces or other guests, and none of the three includes vibrations. A chain restores the glass once in each period, so any easier way that leaves it changed, as by trading places with its atoms, is missed. Sites at which the potential shows that the glass has had a fall of its own aren't used. Where DFT still finds that the glass's moves at the site or the saddle lower it without the guest, that energy counts from the lower glass. The guest's own damage can hide such a fall, and none is taken out of the total energies of the chain and the other places. Vibrations are the guest's own, harmonic, with the host held, and at the saddle the two highest count. All three can be real there, since the unstable mode also moves the host. A zero-point term is to be added to its energy. D can be off by several orders of magnitude, and by most when cold. It's the chain's mean squared jump times the quantum harmonic rate from the lowest site over the highest saddle, with no tunnelling, no other sites filled and no other saddles. Its mean over the cells is geometric. A partial volume comes from the rise in pressure and the host's rough bulk modulus, and so does the estimated change at a relaxed volume, which isn't included in any value. Neighbours are at most 15% farther than the nearest atom, or 28% once each distance is divided by the sum of the two covalent radii. atoms_near gives the x, y and z from the guest, in Å, of the atoms within 3.4 Å. Charges are Bader's.", "means_over_the_cells": {"solution_energy_eV": {"r²SCAN": -0.5, "PBEsol": -0.65, "RPBE": -0.31}, "activation_energy_of_permeation_eV": {"r²SCAN": 0.65, "PBEsol": 0.46, "RPBE": 0.74}, "activation_energy_of_diffusion_eV": {"r²SCAN": 1.15, "PBEsol": 1.11, "RPBE": 1.05}, "zero-point_terms_eV": {"r²SCAN": {"solution_energy": 0.09, "activation_energy_of_permeation": 0.05, "activation_energy_of_diffusion": -0.04}}, "log10_of_D_in_m²_per_s": {"25 °C": {"r²SCAN": -25.6, "PBEsol": -24.8, "RPBE": -23.9, "spread": 1.7}, "100 °C": {"r²SCAN": -21.7, "PBEsol": -21.1, "RPBE": -20.3, "spread": 1.4}, "400 °C": {"r²SCAN": -14.8, "PBEsol": -14.5, "RPBE": -14.1, "spread": 0.8}}, "log10_of_the_ideal_gas's_pressure_in_bar_that_half_fills_the_lowest_site": {"25 °C": {"r²SCAN": -8.5, "PBEsol": -13.5, "RPBE": -2.0, "spread": 11.5}, "100 °C": {"r²SCAN": -5.4, "PBEsol": -9.4, "RPBE": -0.2, "spread": 9.2}, "400 °C": {"r²SCAN": 0.2, "PBEsol": -2.0, "RPBE": 3.1, "spread": 5.1}}}, "methods_agree_on_the_sign_of": {"solution_energy": true, "activation_energy_of_permeation": true}, "methods'_spread_as_a_%_of_the_activation_energy_of_diffusion": 9, "by_cell": {"cell 1": {"search": "On the potential, 429 starts, 100 shakes of the lower sites and 270 rough paths gave sites at 179 places over 1 Å apart, and 25 saddles. No saddles were found to join 1 of the paths that were refined, which count by their highest points.", "solution_energy_eV": {"r²SCAN": -0.53, "PBEsol": -0.68, "RPBE": -0.34}, "activation_energy_of_permeation_eV": {"r²SCAN": 0.68, "PBEsol": 0.51, "RPBE": 0.76}, "activation_energy_of_diffusion_eV": {"r²SCAN": 1.21, "PBEsol": 1.19, "RPBE": 1.1}, "r²SCAN": {"lowest_site": {"neighbours_Å": "Ti 1.84, Ti 1.90, Ti 1.94, Ti 1.96", "charge_e": -0.66, "cell's_moment_μB": {"with_the_guest": 0.0, "glass_alone": 0.0}, "wavenumbers_per_cm": "1059, 1186, 1397", "partial_volume_Å³": 1.6, "estimated_change_at_a_relaxed_volume_eV": 0.0, "host's_largest_move_Å": "Si 0.07", "without_the_guest": "the glass relaxes back", "atoms_near": "Ti -0.13 -1.76 -0.53; Ti -1.09 1.17 -1.02; Ti 1.85 0.58 0.11; Ti -0.82 -0.16 1.77; Si -0.03 2.11 1.09; Si 1.43 -1.28 2.03; Si -2.83 -0.17 0.07; Si -0.69 -0.62 -2.81; Si 0.85 2.72 -1.21; Si 2.51 -1.82 -0.66; Si 1.93 -0.37 -2.50; Si -2.32 -2.24 0.79"}, "highest_saddle": {"neighbours_Å": "Si 1.72, Ti 1.78, Ti 1.80", "charge_e": -0.75, "cell's_moment_μB": {"with_the_guest": 0.0, "glass_alone": 0.0}, "wavenumbers_per_cm": "701i, 1139, 1719", "partial_volume_Å³": 3.7, "estimated_change_at_a_relaxed_volume_eV": -0.01, "host's_largest_move_Å": "Si 0.30", "without_the_guest": "the glass relaxes back", "atoms_near": "Si 1.61 0.57 -0.17; Ti -0.70 0.55 -1.54; Ti -0.93 -1.26 0.88; Ti -0.05 2.25 1.03; Ti 1.66 -1.92 -0.66; Si -2.37 1.31 0.41; Ti 0.90 0.12 2.58; Si -0.13 -1.71 -2.58; Si -1.78 0.29 2.77; Si -3.14 -0.51 -0.98"}, "total_energies_over_the_lowest_site's_on_the_searches'_settings_eV": {"an_even_sample_of_the_places": [["4 Ti", 0.33], ["1 Si, 2 Ti", 0.78], ["1 Si, 3 Ti", 0.88], ["1 Si, 2 Ti", 1.0], ["1 Si, 2 Ti", 1.12], ["2 Si, 2 Ti", 1.11], ["1 Si, 3 Ti", 1.17], ["1 Si, 2 Ti", 1.22], ["1 Si, 3 Ti", 1.17], ["2 Si, 2 Ti", 1.43]], "one_period_of_the_chain": [{"from": "1 Si, 3 Ti", "site_eV": 0.87, "jump_Å": 1.9, "through": "1 Si, 2 Ti", "converged_saddle_eV": 1.18}, {"from": "1 Si, 3 Ti", "site_eV": 0.72, "jump_Å": 1.6, "through": "1 Si, 2 Ti", "top_eV": 1.05}, {"from": "1 Si, 3 Ti", "site_eV": 0.81, "jump_Å": 1.5, "through": "1 Si, 2 Ti", "top_eV": 1.02}, {"from": "1 Si, 3 Ti", "site_eV": 0.83, "jump_Å": 1.7, "through": "2 Si, 2 Ti", "top_eV": 0.98}, {"from": "1 Si, 2 Ti", "site_eV": 0.9, "jump_Å": 0.7, "through": "1 Si, 3 Ti", "top_eV": 0.88}, {"from": "3 Ti", "site_eV": 0.81, "jump_Å": 1.0, "through": "1 Si, 3 Ti", "top_eV": 0.94}, {"from": "1 Si, 3 Ti", "site_eV": 0.89, "jump_Å": 1.3, "through": "1 Si, 2 Ti", "top_eV": 1.07}, {"from": "1 Si, 3 Ti", "site_eV": 0.88, "jump_Å": 0.9, "through": "1 Si, 3 Ti", "top_eV": 1.08}, {"from": "1 Si, 4 Ti", "site_eV": 1.08, "jump_Å": 0.4, "saddle": "none on the potential"}, {"from": "1 Si, 3 Ti", "site_eV": 0.87, "jump_Å": 0.9, "through": "1 Si, 3 Ti", "top_eV": 0.84}, {"from": "1 Si, 3 Ti", "site_eV": 0.82, "jump_Å": 1.4, "through": "1 Si, 2 Ti", "top_eV": 1.07}, {"from": "1 Si, 3 Ti", "site_eV": 0.79, "jump_Å": 0.9, "through": "1 Si, 3 Ti", "top_eV": 0.78}, {"from": "4 Ti", "site_eV": 0.67, "jump_Å": 2.2, "through": "1 Si, 2 Ti", "top_eV": 1.16}, {"from": "3 Ti", "site_eV": 0.77, "jump_Å": 1.8, "through": "1 Si, 3 Ti", "top_eV": 0.97}, {"from": "4 Ti", "site_eV": 0.51, "jump_Å": 0.6, "through": "4 Ti", "top_eV": 0.84}, {"from": "3 Ti", "site_eV": 0.75, "jump_Å": 1.5, "through": "1 Si, 2 Ti", "top_eV": 1.03}, {"from": "3 Ti", "site_eV": 0.78, "jump_Å": 0.4, "through": "3 Ti", "top_eV": 0.81}, {"from": "3 Ti", "site_eV": 0.85, "jump_Å": 2.2, "through": "1 Si, 2 Ti", "rough_path's_top_eV": 1.24}, {"from": "3 Ti", "site_eV": 0.72, "jump_Å": 1.2, "through": "1 Si, 4 Ti", "top_eV": 0.97}]}}}, "cell 2": {"search": "On the potential, 427 starts, 100 shakes of the lower sites and 441 rough paths gave sites at 187 places over 1 Å apart, and 63 saddles. No saddles were found to join 4 of the paths that were refined, which count by their highest points.", "solution_energy_eV": {"r²SCAN": -0.47, "PBEsol": -0.62, "RPBE": -0.28}, "activation_energy_of_permeation_eV": {"r²SCAN": 0.65, "PBEsol": 0.41, "RPBE": 0.73}, "activation_energy_of_diffusion_eV": {"r²SCAN": 1.11, "PBEsol": 1.04, "RPBE": 1.01}, "r²SCAN": {"lowest_site": {"neighbours_Å": "Ti 1.86, Ti 1.86, Ti 1.90, Ti 1.91", "charge_e": -0.69, "cell's_moment_μB": {"with_the_guest": 0.0, "glass_alone": 0.0}, "wavenumbers_per_cm": "1161, 1240, 1400", "partial_volume_Å³": 1.3, "estimated_change_at_a_relaxed_volume_eV": 0.0, "host's_largest_move_Å": "Ti 0.19", "without_the_guest": "the glass relaxes back", "atoms_near": "Ti -1.82 0.03 -0.38; Ti 0.77 1.27 1.12; Ti 0.73 -0.12 -1.75; Ti 0.33 -1.54 1.07; Si 2.54 -0.51 0.10; Si -0.76 -2.39 -1.09; Si 0.71 2.43 -1.43; Si -1.92 -0.80 2.05; Si -1.11 2.79 0.23; Si 1.53 -2.68 -1.05"}, "highest_saddle": {"neighbours_Å": "Si 1.70, Ti 1.80, Ti 1.84", "charge_e": -0.75, "cell's_moment_μB": {"with_the_guest": 0.0, "glass_alone": 0.0}, "wavenumbers_per_cm": "767i, 1253, 1694", "partial_volume_Å³": 1.4, "estimated_change_at_a_relaxed_volume_eV": 0.0, "host's_largest_move_Å": "Si 0.49", "without_the_guest": "the glass relaxes back", "atoms_near": "Si 1.61 -0.29 -0.49; Ti -0.02 1.78 -0.26; Ti -1.24 -1.13 0.77; Ti -0.28 -1.19 -2.11; Ti 0.71 0.85 2.30; Si -1.87 1.15 1.39; Si 0.90 -2.58 0.28; Ti -2.79 0.41 -1.15; Si -1.01 1.41 -2.66; Si 0.12 -1.41 2.92; Si 2.72 1.63 0.73; Ti 1.70 1.17 -2.68"}, "total_energies_over_the_lowest_site's_on_the_searches'_settings_eV": {"an_even_sample_of_the_places": [["4 Ti", 0.1], ["1 Si, 3 Ti", 0.73], ["1 Si, 3 Ti", 0.71], ["1 Si, 2 Ti", 0.84], ["1 Si, 3 Ti", 0.88], ["1 Si, 3 Ti", 0.94], ["1 Si, 2 Ti", 1.07], ["2 Si, 2 Ti", 1.16], ["2 Si, 2 Ti", 1.2], ["2 Si, 2 Ti", 1.34]], "one_period_of_the_chain": [{"from": "4 Ti", "site_eV": 0.2, "jump_Å": 2.0, "through": "1 Si, 2 Ti", "converged_saddle_eV": 1.09}, {"from": "1 Si, 3 Ti", "site_eV": 0.73, "jump_Å": 2.5, "through": "1 Si, 2 Ti", "top_eV": 1.1}, {"from": "4 Ti", "site_eV": 0.14, "jump_Å": 2.3, "through": "1 Si, 2 Ti", "top_eV": 1.11}, {"from": "1 Si, 3 Ti", "site_eV": 0.64, "jump_Å": 1.4, "through": "1 Si, 2 Ti", "top_eV": 1.04}, {"from": "1 Si, 3 Ti", "site_eV": 0.85, "jump_Å": 1.8, "through": "1 Si, 2 Ti", "top_eV": 0.95}, {"from": "4 Ti", "site_eV": 0.11, "jump_Å": 1.3, "saddle": "none on the potential"}, {"from": "1 Si, 2 Ti", "site_eV": 0.74, "jump_Å": 1.0, "through": "1 Si, 3 Ti", "top_eV": 0.78}, {"from": "2 Si, 3 Ti", "site_eV": 0.81, "jump_Å": 1.8, "through": "1 Si, 2 Ti", "top_eV": 1.12}, {"from": "1 Si, 3 Ti", "site_eV": 0.94, "jump_Å": 0.7, "through": "1 Si, 3 Ti", "top_eV": 0.92}, {"from": "1 Si, 3 Ti", "site_eV": 0.9, "jump_Å": 1.3, "through": "1 Si, 4 Ti", "top_eV": 1.1}, {"from": "1 Si, 3 Ti", "site_eV": 0.89, "jump_Å": 0.9, "saddle": "none on the potential"}, {"from": "1 Si, 3 Ti", "site_eV": 0.89, "jump_Å": 1.1, "through": "1 Si, 2 Ti", "top_eV": 0.98}, {"from": "1 Si, 3 Ti", "site_eV": 0.71, "jump_Å": 1.6, "through": "1 Si, 2 Ti", "top_eV": 1.0}, {"from": "1 Si, 2 Ti", "site_eV": 0.92, "jump_Å": 1.0, "through": "1 Si, 2 Ti", "top_eV": 0.97}, {"from": "1 Si, 2 Ti", "site_eV": 0.94, "jump_Å": 0.8, "through": "1 Si, 2 Ti", "top_eV": 0.9}, {"from": "1 Si, 3 Ti", "site_eV": 0.71, "jump_Å": 0.7, "through": "1 Si, 2 Ti", "top_eV": 0.79}, {"from": "1 Si, 2 Ti", "site_eV": 0.8, "jump_Å": 2.1, "saddle": "none on the potential"}, {"from": "4 Ti", "site_eV": 0.05, "jump_Å": 2.5, "through": "1 Si, 1 Ti", "top_eV": 1.11}, {"from": "2 Si, 2 Ti", "site_eV": 0.88, "jump_Å": 1.2, "through": "1 Si, 2 Ti", "top_eV": 0.96}, {"from": "1 Si, 2 Ti", "site_eV": 0.51, "jump_Å": 2.0, "through": "1 Si, 2 Ti", "top_eV": 0.82}, {"from": "4 Ti", "site_eV": 0.27, "jump_Å": 1.6, "through": "2 Ti", "top_eV": 0.6}, {"from": "1 Si, 3 Ti", "site_eV": 0.36, "jump_Å": 2.2, "through": "1 Si, 2 Ti", "top_eV": 0.99}, {"from": "1 Si, 3 Ti", "site_eV": 0.65, "jump_Å": 2.3, "through": "1 Si, 2 Ti", "top_eV": 0.95}, {"from": "3 Ti", "site_eV": 0.16, "jump_Å": 0.6, "through": "3 Ti", "top_eV": 0.18}, {"from": "4 Ti", "site_eV": 0.25, "jump_Å": 2.7, "through": "1 Si, 2 Ti", "rough_path's_top_eV": 1.01}, {"from": "1 Si, 2 Ti", "site_eV": 0.57, "jump_Å": 0.9, "through": "2 Ti", "top_eV": 0.56}, {"from": "1 Si, 3 Ti", "site_eV": 0.43, "jump_Å": 2.0, "through": "2 Ti", "top_eV": 0.78}, {"from": "3 Ti", "site_eV": 0.07, "jump_Å": 1.6, "through": "1 Si, 2 Ti", "top_eV": 0.87}, {"from": "1 Si, 2 Ti", "site_eV": 0.92, "jump_Å": 1.5, "through": "1 Si, 2 Ti", "top_eV": 0.91}, {"from": "1 Si, 3 Ti", "site_eV": 0.43, "jump_Å": 2.0, "through": "1 Si, 3 Ti", "top_eV": 0.85}, {"from": "4 Ti", "site_eV": 0.32, "jump_Å": 1.1, "through": "3 Ti", "top_eV": 0.4}, {"from": "4 Ti", "site_eV": 0.2, "jump_Å": 2.0, "through": "1 Si, 4 Ti", "top_eV": 0.7}, {"from": "3 Ti", "site_eV": 0.65, "jump_Å": 1.0, "through": "3 Ti", "top_eV": 0.74}, {"from": "1 Si, 3 Ti", "site_eV": 0.73, "jump_Å": 2.8, "through": "2 Ti", "rough_path's_top_eV": 0.95}, {"from": "3 Ti", "site_eV": 0.53, "jump_Å": 2.1, "through": "1 Si, 2 Ti", "top_eV": 1.02}, {"from": "3 Ti", "site_eV": 0.62, "jump_Å": 1.7, "through": "1 Si, 3 Ti", "top_eV": 0.6}]}}}, "cell 3": {"search": "On the potential, 436 starts, 100 shakes of the lower sites and 397 rough paths gave sites at 168 places over 1 Å apart, and 53 saddles.", "solution_energy_eV": {"r²SCAN": -0.51, "PBEsol": -0.65, "RPBE": -0.32}, "activation_energy_of_permeation_eV": {"r²SCAN": 0.63, "PBEsol": 0.45, "RPBE": 0.74}, "activation_energy_of_diffusion_eV": {"r²SCAN": 1.14, "PBEsol": 1.1, "RPBE": 1.06}, "r²SCAN": {"lowest_site": {"neighbours_Å": "Ti 1.86, Ti 1.89, Ti 1.92, Ti 1.93", "charge_e": -0.68, "cell's_moment_μB": {"with_the_guest": 0.0, "glass_alone": 0.0}, "wavenumbers_per_cm": "1109, 1232, 1343", "partial_volume_Å³": 1.6, "estimated_change_at_a_relaxed_volume_eV": 0.0, "host's_largest_move_Å": "Ti 0.10", "without_the_guest": "the glass relaxes back", "atoms_near": "Ti 1.27 -0.34 1.32; Ti -1.49 -0.27 1.14; Ti -0.53 1.76 -0.52; Ti 0.14 -1.52 -1.19; Si -2.24 -0.30 -1.28; Si -0.34 -2.56 1.07; Si 2.57 -0.94 -1.13; Si -0.59 2.03 2.15; Si -0.35 0.24 -3.05; Si 1.43 2.77 1.24"}, "highest_saddle": {"neighbours_Å": "Si 1.71, Ti 1.73, Ti 1.74", "charge_e": -0.78, "cell's_moment_μB": {"with_the_guest": 0.0, "glass_alone": 0.0}, "wavenumbers_per_cm": "880i, 1191, 2052", "partial_volume_Å³": 2.7, "estimated_change_at_a_relaxed_volume_eV": -0.01, "host's_largest_move_Å": "Si 0.14", "without_the_guest": "the glass relaxes back", "atoms_near": "Si -1.51 0.32 -0.72; Ti 0.98 -0.77 -1.20; Ti -0.21 0.42 1.68; Ti 0.44 2.16 -0.72; Ti -0.82 -2.29 0.55; Si 2.38 0.68 0.62; Si 1.61 -1.57 1.42; Ti -2.29 2.15 0.88; Ti -2.10 -1.76 -1.98"}, "total_energies_over_the_lowest_site's_on_the_searches'_settings_eV": {"an_even_sample_of_the_places": [["3 Ti", 0.28], ["3 Ti", 0.77], ["1 Si, 3 Ti", 0.76], ["1 Si, 2 Ti", 0.98], ["1 Si, 2 Ti", 0.96], ["1 Si, 3 Ti", 0.99], ["1 Si, 3 Ti", 0.99], ["2 Si, 2 Ti", 1.18], ["2 Si, 2 Ti", 1.26], ["1 Si, 2 Ti", 1.62]], "one_period_of_the_chain": [{"from": "1 Si, 3 Ti", "site_eV": 0.69, "jump_Å": 1.3, "through": "1 Si, 2 Ti", "converged_saddle_eV": 1.13}, {"from": "1 Si, 3 Ti", "site_eV": 0.94, "jump_Å": 0.8, "through": "1 Si, 3 Ti", "top_eV": 0.91}, {"from": "1 Si, 3 Ti", "site_eV": 0.86, "jump_Å": 1.2, "through": "1 Si, 2 Ti", "top_eV": 1.04}, {"from": "2 Si, 2 Ti", "site_eV": 0.88, "jump_Å": 2.0, "through": "2 Si, 1 Ti", "top_eV": 1.01}, {"from": "3 Ti", "site_eV": 0.28, "jump_Å": 1.4, "through": "3 Ti", "top_eV": 0.55}, {"from": "3 Ti", "site_eV": 0.43, "jump_Å": 2.1, "through": "2 Ti", "top_eV": 0.89}, {"from": "4 Ti", "site_eV": 0.13, "jump_Å": 2.5, "through": "1 Si, 2 Ti", "top_eV": 1.03}, {"from": "1 Si, 3 Ti", "site_eV": 0.65, "jump_Å": 1.7, "through": "2 Ti", "top_eV": 0.83}, {"from": "3 Ti", "site_eV": 0.38, "jump_Å": 0.5, "saddle": "none on the potential"}, {"from": "4 Ti", "site_eV": 0.32, "jump_Å": 2.7, "through": "1 Si, 2 Ti", "top_eV": 1.15}, {"from": "3 Ti", "site_eV": 0.43, "jump_Å": 2.1, "through": "1 Si, 2 Ti", "top_eV": 0.92}, {"from": "1 Si, 3 Ti", "site_eV": 0.82, "jump_Å": 1.3, "through": "1 Si, 2 Ti", "top_eV": 0.99}, {"from": "1 Si, 3 Ti", "site_eV": 0.76, "jump_Å": 2.3, "through": "1 Si, 2 Ti", "top_eV": 1.07}, {"from": "4 Ti", "site_eV": 0.22, "jump_Å": 1.6, "through": "1 Si, 3 Ti", "top_eV": 0.94}, {"from": "1 Si, 3 Ti", "site_eV": 0.85, "jump_Å": 1.3, "through": "1 Si, 2 Ti", "top_eV": 1.11}]}}}}, "run_times": ["r²SCAN relaxation of the glass alone, in VASP, 3 runs (108 atoms): 544 to 946 s each on 16 vCPUs (AMD EPYC).", "a map of the guest's sites and hops on the learned potential PET-MAD-S 1.6, 3 runs (109 atoms): 2,290 to 3,986 s each on 32 vCPUs (AMD EPYC).", "r²SCAN single points, relaxations and vibrations at the guest's sites, in VASP, 3 runs (109 atoms): 1,707 to 2,245 s each on 32 vCPUs (AMD EPYC, Intel Xeon).", "final r²SCAN single point without spin, in VASP, 9 runs (108 to 109 atoms): 946 to 2,159 s each on 32 vCPUs (AMD EPYC, Intel Xeon).", "final r²SCAN single point with spin, in VASP, 3 runs (108 atoms): 2,447 to 4,019 s each on 32 vCPUs (AMD EPYC, Intel Xeon).", "r²SCAN single points with and without spin, in VASP, 6 runs (109 atoms): 681 to 1,369 s each on 16 vCPUs (AMD EPYC, Intel Xeon).", "final PBEsol single point without spin, in VASP, 9 runs (108 to 109 atoms): 346 to 517 s each on 32 vCPUs (AMD EPYC, Intel Xeon).", "final RPBE single point without spin, in VASP, 9 runs (108 to 109 atoms): 368 to 518 s each on 32 vCPUs (AMD EPYC, Intel Xeon).", "r²SCAN relaxation of the glass with its guest taken out, in VASP, 6 runs (108 atoms): 591 to 1,220 s each on 16 vCPUs (AMD EPYC, Intel Xeon).", "r²SCAN single points, saddles and vibrations along the guest's chains of hops, in VASP, 3 runs (109 atoms): 3,432 to 8,675 s each on 32 vCPUs (AMD EPYC, Intel Xeon).", "r²SCAN single points of the guest's gas or crystal, in VASP (2 atoms): 302 s on 16 vCPUs (AMD EPYC).", "PBEsol single points of the guest's gas or crystal, in VASP (2 atoms): 202 s on 16 vCPUs (AMD EPYC).", "RPBE single points of the guest's gas or crystal, in VASP (2 atoms): 217 s on 16 vCPUs (AMD EPYC)."]}